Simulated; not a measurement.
{"formula": "RuPS", "space_group": "P2_1/c", "property": "point defect", "of": {"defect": "Cl on S's site"}, "method": {"name": "r²SCAN supercell at one k-point, searched from several starting structures in PBEsol, corrected for its size, and set against HSE06's band edges", "program": "VASP 6.6.1, with our DFT code for the band edges and the permittivity, and pydefect 0.10.1 for the correction"}, "notes": ["Charges from +1 to −1 were calculated, in a supercell of 72 atoms whose images lie 11.0 Å apart. There, at one mean-value k-point, away from Γ, VASP relaxed ten defect structures with PBEsol, and then, with r²SCAN, the best at each charge that the defect held. A relaxation stops, often at its first step in the second functional, once it is predicted to gain under 4 meV more in the first or 8 meV in the second, and that gain is counted. One that runs out of steps may have up to 50 meV left. The size correction (after Kumagai and Oba) uses a static permittivity of 22 to 25 by axis.", "Cl₂ is taken as no richer than at 1000 K and 1 bar, and all else is at 0 K.", "Only the nearest neighbours are listed, so longer bonds may be left out."], "caution": "The crystal's structure or ground state is in some doubt; see the notes after the results.", "structure": {"cell": {"a": 5.747, "b": 5.772, "c": 5.812, "beta": 110.7}, "sites": [["Ru", "4e", 0.226, 0.0023, 0.2073], ["P", "4e", 0.3489, 0.1216, 0.6278], ["S", "4e", 0.1646, 0.6211, 0.309]], "relaxed_in": "r²SCAN", "starting_structure": "a calculated one from the Materials Project"}, "values": {"host_band_gap_eV": 1.24, "stable_charges": [1, 0, -1], "transition_levels": [{"charges": "+1/0", "above_valence_band_eV": 0.78, "below_conduction_band_eV": 0.45}, {"charges": "0/-1", "above_valence_band_eV": 1.1, "below_conduction_band_eV": 0.14}], "formation_energy_with_fermi_level_at_valence_band_top_eV": {"+1": 0.94, "0": 1.72, "-1": 2.82}, "formation_energy_with_fermi_level_in_mid_gap_eV": 1.56, "growth_for_these_energies": {"favours_the_defect": "most", "chemical_potentials_from_elements_at_0_K_eV": {"Cl": -1.2, "S": -0.83}, "in_equilibrium_with": ["the phases into which the crystal would decompose, in its place", "Cl₂ gas at 1000 K and 1 bar", "solid RuP₂ from the Materials Project", "solid RuS₂ from the Materials Project", "solid RuP from the Materials Project"]}, "unpaired_electrons": {"+1": 0, "0": 1, "-1": 0}, "capture_of_a_carrier": {"charge_before": 0, "captures": "hole", "zero_phonon_line_eV": 0.78, "relaxation_energy_eV": 0.19, "mean_phonon_energy_meV": 34, "huang_rhys_factor": 5.6, "classical_barrier_to_nonradiative_capture_eV": 0.45, "emission_peak_if_radiative_eV": 0.59, "emission_width_at_300_K_eV": 0.25}}, "ground_state": {"method": "r²SCAN", "program": "our DFT code", "energy_above_hull_meV_per_atom": 92, "magnetic_order": "none"}, "notes_on_the_results": {"notes": ["Aligned by the mean electrostatic potential, HSE06's valence-band top lies 0.44 eV below r²SCAN's, and its conduction-band bottom 0.10 eV above r²SCAN's, whose gap is 0.69 eV with the supercell's settings. Unless it is said below, a deep level stays put while those edges move, so its depth changes by that edge's shift.", "At a charge of +1, it has 3 Ru at 2.33 to 2.37 Å and 1 P at 2.44 Å, where S had 1 P at 2.23 Å and 3 Ru at 2.33 Å. At a charge of 0, with one unpaired electron and 68% of the atoms' spin on two Ru, it has 3 Ru at 2.38 to 2.43 Å and 1 P at 2.40 Å, where S had 1 P at 2.23 Å and 3 Ru at 2.33 Å. At a charge of −1, it has 1 P at 2.37 Å and 3 Ru at 2.40 to 2.49 Å, where S had 1 P at 2.23 Å and 3 Ru at 2.33 Å.", "These energies put the crystal 12 meV per atom above its competing phases of other formulas, which is within the functional's error, so it is taken as level with them, which narrows the chemical potentials' range or fixes them.", "At a charge of 0 the defect can capture a hole from the valence-band top, which frees 0.78 eV. The atoms then move, by 1.4 amu^½ Å in mass-weighted distance, and give 0.19 eV to phonons, so the emission peaks at 0.59 eV. Of that relaxation, 0.02 eV is the correction for the cell's size, mostly for the ions' polarisation beyond it. The motion and its forces are only those within the cell. By the forces that set off that motion, the phonons' mean energy is 34 meV, and so the Huang–Rhys factor is 5.6. That makes the band 0.19 eV wide at half its height in the cold, and 0.25 eV at 300 K. The two states' parabolas cross 0.45 eV up, which is the classical barrier to capture without light. Any error in HSE06's gap passes into these energies. Stiff modes rule the phonons' mean energy, so the Huang–Rhys factor is a lower bound. In our tests in GaN, this method's emission peaks were 0.15 to 0.9 eV too low.", "The remaining notes are on the crystal's structure and ground state.", "The crystal lies 92 meV per atom above another structure of this formula, one from our own calculations in space group P2_1/c too but with its atoms arranged differently.", "At its size, the gap in r²SCAN is typically 20 to 40% too narrow, by our tests, and can be under half the real one."], "on_the_method": {"known_error": "Twenty donors' levels were 0.15 eV from measured ones on average, but the seven deeper than 0.1 eV were 0.4 off and the worst 1.4; formation energies were 0.5 eV off for Schottky and Frenkel pairs, nearly all in halides, and a like calculation of neutral oxygen vacancies was 0.8 eV off."}}, "run_times": {"this_property": ["Our DFT code, r²SCAN single point (12 atoms, 48 k-points): 8 s on 4 vCPUs (AMD EPYC).", "Our DFT code, HSE06 single point with band energies (12 atoms, 90 k-points, bands at 5 k-points): 2.1 min on 16 vCPUs (AMD EPYC).", "Our DFT code, r²SCAN single point with band energies (12 atoms, 96 k-points, bands at 4 k-points): 9 s on 4 vCPUs (AMD EPYC).", "Our DFT code, r²SCAN DFPT Γ-point phonons, permittivity and Born charges with their ground state (12 atoms, 150 k-points, further k-points of its own for the field's response): 54 s on 16 vCPUs (AMD EPYC).", "pydefect, finite-size charge corrections, 12 runs: 2 to 3 s each on 4 vCPUs (Intel Xeon), summing to 27 s.", "Its runs, timed or not, include those on the perfect crystal, and any on an element, but not those behind its hull of competing phases."]}}